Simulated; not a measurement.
{"formula": "Ti3NbIn2", "space_group": "P4/mmm", "property": "plasma frequency and Fermi velocity", "method": {"name": "r²SCAN", "program": "The DFT code and BoltzTraP2 26.3.1", "known_error": "In our tests on 28 metals, its plasma frequencies missed the measured ones by 13% in the median and were mostly too high, most of all in the magnets Fe and FeSn, at 1.7 and 2.6 times the measured."}, "notes": ["BoltzTraP2 interpolated the bands from 180 irreducible k-points. The sums over the Fermi surface are at 300 K, without spin–orbit coupling. The plasma frequency is Drude's, unscreened. All electrons are taken to have one mean free path λ, which isn't calculated. Correlations that make electrons heavier are left out."], "structure": {"cell": {"a": 3.318, "c": 10.114}, "sites": [["Ti", "1a", 0, 0, 0], ["Ti", "2g", 0, 0, 0.3533], ["Nb", "1d", 0.5, 0.5, 0.5], ["In", "2h", 0.5, 0.5, 0.1787]], "relaxed_in": "r²SCAN", "starting_structure": "a calculated one from the Alexandria database"}, "values": {"plasma_frequency_eV": 3.14, "rms_fermi_velocity_1e5_m_per_s": 3.65, "resistivity_times_mean_free_path_1e-16_ohm_m2": 19.3, "lowest_plasma_frequency_eV": 1.21, "highest_plasma_frequency_eV": 3.75, "resistivity_times_mean_free_path_along_best_axis_1e-16_ohm_m2": 13.7, "resistivity_times_mean_free_path_along_worst_axis_1e-16_ohm_m2": 107}, "ground_state": {"method": "r²SCAN", "program": "dft", "energy_above_hull_meV_per_atom": 24, "magnetic_order": "none"}, "notes_on_the_results": {"notes": ["The plasma frequency is 3.75 eV in the ab plane and 1.21 along c, with a root mean square of 3.14. On their own k-mesh, these sums have 0.53 states per eV and atom at the Fermi level.", "The resistivity times λ is 13.7 × 10⁻¹⁶ Ω m² in the ab plane and 107 along c, with a harmonic mean of 19.3.", "The remaining notes are on the crystal's structure and ground state.", "The crystal lies 24 meV per atom above another structure of this formula, one from Alexandria in space group Cmmm."]}, "run_times": {"this_property": ["r²SCAN single point with band energies, 2 runs (6 atoms, 392 k-points): 12 s (bands at 84 k-points) and 17 s (bands at 180 k-points) on 4 vCPUs (Intel Xeon).", "r²SCAN single point with band energies (6 atoms, 392 k-points, bands at 320 k-points): 16 s on 16 vCPUs (Intel Xeon).", "BoltzTraP2, band interpolation and Boltzmann transport, 2 runs (6 atoms, 6 bands): 4 s (84 irreducible k-points) and 5 s (180 irreducible k-points) on 4 vCPUs (AMD EPYC).", "Together these used 6.8 vCPU-minutes."]}}